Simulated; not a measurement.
{"fragment": "CH2", "formula": "CH2", "covered_by": "Cl*, 6 in the cell, or 5.9 a nm²", "face": "Ru(0001)", "about": "Part of a network of reactions for the thermal atomic layer deposition of Ru on itself. The slab was cut from the crystal at rev-vdW-DF2's lattice (a = 2.711, c = 4.276 Å), and is 6.4 Å thick, with its lowest 50% of atoms held. In rev-vdW-DF2's tests of this slab with Cl, CO and an adatom, a finer k-mesh than the energies' moved an energy of adsorption by up to 0.01 eV (0.5%), a wider cell (where the site was the same) by 0.01 eV (0.6%), and more held layers by 0.07 eV (3.3%), where the percentages are of those energies' mean size.", "method": "Plane-wave PAW DFT in our DFT code. rev-vdW-DF2 made the structures and vibrations, from starts that learned potentials proposed, and r²SCAN+rVV10, optB88-vdW and RPBE are single points on those structures. optB88-vdW is close kin to rev-vdW-DF2, so their agreement shows little. RPBE has no dispersion, so it binds large fragments too weakly, to the slab and to each other. A star marks what is adsorbed. Energies are electronic, with no zero-point energy unless they say so. PET-MAD ran with D3 dispersion. The slab is Ru64, with its lowest 32 atoms held, in a cell of 1.02 nm² by 22.5 Å, with a dipole correction. Its k-mesh is 2×2 shifted for structures and 3×3 shifted for energies, which are extrapolated from a Gaussian smearing of 0.2 eV. Each energy had a search for lower electronic states. rev-vdW-DF2's also tested for a magnet, and the other methods have spin only where it found one. In a bond or a structure the slab's atoms are marked (s) and the layer's (l), and z is from the slab's highest atom under the layer alone. Atoms count as bonded within 1.22 times the sum of their covalent radii plus 0.1 Å, and hollows of different stacking aren't told apart. Wavenumbers are with the slab held still, so by the reduced mass the stretch of a bond to one of its atoms is too low, by up to about half where that atom is much the lighter. The layer is held still too, so the stretch of a heavy atom's bond to one of its light atoms can be several times too low. The layer's copies are spectators, and whatever the equation names is added to them. Every structure has that same count, which stay whole on the slab but are arranged anew, and its energy is taken against the layer alone, as its own search arranged it, which needn't be the lowest way. What is added can squeeze the spectators into the rest of a small cell, which can cost more than on a wide face at this coverage. Only a metal atom that is added, bare or in a complex, may bond to spectators, and not if one of its ligands is their like. Any other bond to one counts as another species, and so as another step. Whether such a layer would form, or last at a process's temperature, isn't tested here.", "the_layer_alone_in_rev-vdW-DF2": {"copies_by_their_bonds": {"Cl to 3 Ru": 4, "Cl to 2 Ru": 2}}, "known_errors": ["Against 9 binding energies of H, O and small molecules on Ru, Rh and Ir, derived from measurements, the mean absolute error was 0.33 eV (29% of the mean size) in rev-vdW-DF2, 0.49 (43%) in r²SCAN+rVV10, 0.33 (29%) in optB88-vdW and 0.29 (25%) in RPBE. In rev-vdW-DF2, all of them were too strong. RPBE's error is mostly that of NH₃ and two alkanes, which it binds too weakly or not at all. In rev-vdW-DF2, 7 differences between them of over 0.2 eV (0.61 on average) were 25% off, and 100% had the right sign. So rev-vdW-DF2 missed our pass mark (0.2 eV and 25%, with differences under 50% off and 85% right in sign). Trends between faces are barely tested. No measured case had a halogen, a precursor or a large ligand, or was on Mo or a compound.", "That check is of clean faces. Among spectators only two values were checked, water's binding among O on Ru and CO's barrier to burning among O on Rh (with 0.44 of a layer, against the measured 0.5), and the mean absolute error was 0.18 eV (20% of the mean size) in rev-vdW-DF2, 0.33 (37%) in r²SCAN+rVV10, 0.18 (21%) in optB88-vdW and 0.27 (30%) in RPBE. These are too few for a pass.", "A lower arrangement may exist. A fragment that is no step's reactant has seldom had such a start.", "Of 161 random states and tops on covered faces, a search twice as long from another seed found one lower by over 0.1 eV for 29 (18%), by 1.12 eV at most, and only a higher one for 25. It found one for 1 of the 2 that had none.", "In 14 random cases with no spin in the narrower cells, VASP's r²SCAN+rVV10 gave the saddles' heights over their two ends within 0.008 eV of this program's on average (1.0% of their mean size), and 0.04 eV at worst."], "search": "The learned potential PET-MAD relaxed 72 starts, and then 32 changes to the lowest. Some were set aside, as it bonded to a spectator (13 starts). Another learned potential relaxed the lowest again. DFT relaxed 5 of the proposed structures.", "reaction": "CH4(g) → CH2* + H2(g)", "its_energy_eV": {"covered": {"rev-vdW-DF2": 0.72, "r²SCAN+rVV10": 0.73, "optB88-vdW": 0.77, "RPBE": 1.28, "range": "0.56 eV, 64% of their mean size (0.05 eV without RPBE)", "signs": "agree"}, "clean": {"rev-vdW-DF2": 0.4, "r²SCAN+rVV10": 0.37, "optB88-vdW": 0.51, "RPBE": 0.94}}, "rise_from_the_clean_face_eV": {"rev-vdW-DF2": 0.31, "r²SCAN+rVV10": 0.36, "optB88-vdW": 0.27, "RPBE": 0.34, "range": "0.09 eV, 28% of their mean size (0.09 eV without RPBE)", "signs": "agree"}, "in_rev-vdW-DF2": {"bonded": "C to 3 Ru; H to 1 Ru", "bonded_on_the_clean_face": "C to 3 Ru; H to 1 Ru", "bonds_to_the_slab_Å": {"C1–Ru(s)": [2.05, 2.06, 2.12], "H3–Ru(s)": [1.79]}, "own_bonds_Å": {"C1–H2": 1.1, "C1–H3": 1.23}, "bader_charge_e": -0.38, "bader_charges_e": {"C1": -0.47, "H2": 0.09, "H3": -0.0}, "work_function_eV": {"the_layer_alone": 5.26, "with_it": 5.16}, "wavenumbers_cm-1": "340 418 493 534 733 788 1537 1849 2958", "to_the_nearest_spectators_Å": ["C1–Cl(l) 3.15", "C1–Cl(l) 3.27", "H3–Cl(l) 3.42"], "structure_Å": "C1 0.00 0.00 1.40; H2 0.35 0.22 2.42; H3 -1.02 -0.60 1.74; Ru(s) 1.39 -0.86 0.14; Ru(s) 0.02 1.59 0.10; Ru(s) -1.36 -0.81 -0.01; Cl(l) 2.27 -2.08 2.08; Cl(l) 0.13 3.22 1.95; Cl(l) -1.33 -3.99 1.93"}, "run_times": ["a search for a fragment's layers with the learned potential PET-MAD (77 atoms): 969 s on 16 vCPUs (AMD EPYC).", "anneals by molecular dynamics, and relaxations with a learned potential, and not DFT (70 atoms): 92 s on one shared H100.", "relaxations with a learned potential, and not DFT, 2 runs (70 to 73 atoms): 1 to 2 s each on one shared H100.", "rev-vdW-DF2 relaxation of a slab in our DFT code, 9 runs (70 to 73 atoms): 33 to 139 s each on 16 vCPUs (AMD EPYC, Intel Xeon).", "rev-vdW-DF2 single point on a slab in our DFT code, with a search for lower electronic states, 3 runs (70 to 73 atoms): 41 to 324 s each on 16 vCPUs (AMD EPYC, Intel Xeon).", "a search for a fragment's poses with the learned potential PET-MAD (67 atoms): 78 s on 16 vCPUs (AMD EPYC).", "a search for a fragment's poses among spectators with the learned potential PET-MAD (73 atoms): 218 s on 16 vCPUs (AMD EPYC).", "r²SCAN+rVV10 single point on a slab in our DFT code, with a search for lower electronic states, 2 runs (70 to 73 atoms): 159 to 236 s each on 16 vCPUs (AMD EPYC, Intel Xeon).", "optB88-vdW single point on a slab in our DFT code, with a search for lower electronic states, 2 runs (70 to 73 atoms): 43 to 82 s each on 16 vCPUs (AMD EPYC, Intel Xeon).", "RPBE single point on a slab in our DFT code, with a search for lower electronic states, 2 runs (70 to 73 atoms): 26 to 193 s each on 16 vCPUs (AMD EPYC, Intel Xeon).", "rev-vdW-DF2 force constants of an adsorbate by finite differences in our DFT code (73 atoms): 497 s on 16 vCPUs (Intel Xeon)."]}